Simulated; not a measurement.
{"formula": "Ca4PdCu3", "space_group": "Pmm2", "property": "Bader charges", "method": {"name": "r²SCAN, with Bader's analysis of the density", "program": "our DFT code", "known_error": "In our tests on over 100 crystals, our DFT code's and VASP's mean charges of an element differed by 0.01 e in the median, and by about 0.3 e at most, in perchlorates, where our DFT code's match a calculation with all the electrons."}, "notes": ["Sites are numbered by element in the order of the structure's list, and are given only where an element's atoms differ by 0.05 e or more.", "A Bader charge is not an oxidation state: in a salt it's usually smaller, and in an alloy it also counts how the atoms share the space.", "Our own script averages the atoms' charges, and gives any maximum of the density on a bond between two like atoms of a non-metal or metalloid to those atoms.", "Electrons between the atoms, as in an electride, count as an atom's unless the density has a maximum there."], "values": {"mean_charges_e": {"Ca": 1.32, "Pd": -1.63, "Cu": -1.21}, "charges_of_unlike_sites_e": {"Cu1": -1.13, "Cu2": -1.26, "Cu3": -1.24}, "mean_basin_volumes_Å3": {"Ca": 15.9, "Pd": 34.5, "Cu": 30.2}}, "structure": {"cell": {"a": 4.134, "b": 4.232, "c": 10.783}, "sites": [["Ca", "1a", 0, 0, 0], ["Ca", "1b", 0, 0.5, 0.2868], ["Ca", "1c", 0.5, 0, 0.5069], ["Ca", "1d", 0.5, 0.5, 0.7857], ["Pd", "1a", 0, 0, 0.7119], ["Cu", "1b", 0, 0.5, 0.5785], ["Cu", "1c", 0.5, 0, 0.2007], ["Cu", "1d", 0.5, 0.5, 0.0883]], "relaxed_in": "r²SCAN", "starting_structure": "a calculated one from the Alexandria database"}, "ground_state": {"method": "r²SCAN", "program": "our DFT code", "energy_above_hull_meV_per_atom": 8, "magnetic_order": "none"}, "run_times": {"this_property": ["Our DFT code, r²SCAN single point with Bader charges (8 atoms, 432 k-points): 60 s on 4 vCPUs (Intel Xeon)."]}}